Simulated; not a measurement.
{"formula": "Mn3Fe2Sn(PO4)6", "space_group": "P1", "property": "relaxed structure and formation energy", "method": {"name": "r²SCAN+U (U = 1.7 eV on Mn and 2.5 eV on Fe)", "program": "dft", "known_error": "On oxides and halides with a U in our tests, it missed measured formation enthalpies by 0.03 eV per atom and volumes by 1% on average. Its competing phases and elements may have used any of our builds. Put on one zero, their energies agreed within 0.13 meV per atom in nine of ten, but about one magnetic run in fifty ended in another state."}, "notes": ["A learned potential took the relaxation's first steps, and DFT finished it. No distortion of lower symmetry was looked for, except any that an order of spins or orbitals brings, so the crystal may be unstable against one.", "The values with spin–orbit coupling rest on a further run, with no atom moved and the spins started along c. All the others leave it out.", "The hull is built from a list of measured and predicted phases of these elements, in the same method. Most of those were relaxed by a learned potential and then loosely by DFT, which in a few left the potential's cell as it was.", "The energies of the metals with a U, and of O₂, F₂ and Cl₂, each have a shift that is fitted to measured formation enthalpies.", "A label such as Mn1 counts that element's sites, in the structure's order.", "The formation energy is relative to Mn's fitted energy, Fe's fitted energy, grey Sn, black P (measured enthalpies usually start from red P or else from white P, which lies higher) and O₂'s fitted energy.", "In our tests on oxides, the gap in r²SCAN with a U missed measured ones by 0.5 eV on average, and was about as often too wide as too narrow.", "r²SCAN+U can choose the wrong magnetic order, or give one to a crystal that really has none.", "With a U, an order of the d orbitals can distort a crystal far more than it really does."], "caution": "Some of these results are doubtful; see the notes after them.", "structure": {"cell": {"a": 8.415, "b": 8.421, "c": 8.567, "alpha": 118.83, "beta": 91.11, "gamma": 119.28}, "sites": [["Mn", "1a", 0, 0, 0], ["Mn", "1a", 0.2066, 0.5685, 0.7865], ["Mn", "1a", 0.4878, 0.9919, 0.5016], ["Fe", "1a", 0.3553, 0.2852, 0.6463], ["Fe", "1a", 0.8517, 0.2703, 0.1368], ["Sn", "1a", 0.708, 0.5683, 0.2863], ["P", "1a", 0.1024, 0.779, 0.5989], ["P", "1a", 0.3007, 0.4837, 0.0912], ["P", "1a", 0.3891, 0.065, 0.1806], ["P", "1a", 0.5964, 0.7832, 0.6908], ["P", "1a", 0.8154, 0.5042, 0.8973], ["P", "1a", 0.8917, 0.0899, 0.4058], ["O", "1a", 0.0303, 0.8888, 0.742], ["O", "1a", 0.0938, 0.2675, 0.5678], ["O", "1a", 0.1045, 0.2952, 0.0673], ["O", "1a", 0.1674, 0.6575, 0.639], ["O", "1a", 0.2423, 0.1096, 0.1489], ["O", "1a", 0.2662, 0.959, 0.5805], ["O", "1a", 0.2836, 0.4568, 0.897], ["O", "1a", 0.3394, 0.6947, 0.2505], ["O", "1a", 0.346, 0.845, 0.0178], ["O", "1a", 0.4041, 0.0932, 0.3733], ["O", "1a", 0.4316, 0.6047, 0.7117], ["O", "1a", 0.4618, 0.451, 0.1122], ["O", "1a", 0.54, 0.9124, 0.6589], ["O", "1a", 0.5915, 0.2435, 0.1983], ["O", "1a", 0.6173, 0.3444, 0.743], ["O", "1a", 0.6423, 0.6481, 0.526], ["O", "1a", 0.7324, 0.1038, 0.474], ["O", "1a", 0.7629, 0.9519, 0.8809], ["O", "1a", 0.8007, 0.4548, 0.0533], ["O", "1a", 0.8674, 0.8738, 0.3465], ["O", "1a", 0.8712, 0.7364, 0.9847], ["O", "1a", 0.9038, 0.1278, 0.2485], ["O", "1a", 0.9424, 0.5938, 0.3997], ["O", "1a", 0.9697, 0.4713, 0.8256]], "relaxed_in": "r²SCAN+U (U = 1.7 eV on Mn and 2.5 eV on Fe)", "before_relaxation": {"source": "a calculated one from the Alexandria database", "space_group": "R3", "cell": {"a": 8.666, "c": 20.972}, "sites": [["Mn", "3a", 0, 0, 0], ["Mn", "3a", 0, 0, 0.2128], ["Mn", "3a", 0, 0, 0.499], ["Fe", "3a", 0, 0, 0.3568], ["Fe", "3a", 0, 0, 0.8599], ["Sn", "3a", 0, 0, 0.7138], ["P", "9b", 0.0024, 0.7118, 0.1066], ["P", "9b", 0.0368, 0.3687, 0.2714], ["O", "9b", 0.0033, 0.2011, 0.5449], ["O", "9b", 0.0116, 0.8125, 0.1677], ["O", "9b", 0.0159, 0.1787, 0.2784], ["O", "9b", 0.0253, 0.8368, 0.7823], ["O", "9b", 0.132, 0.4603, 0.3339], ["O", "9b", 0.1396, 0.6725, 0.7116], ["O", "9b", 0.1654, 0.6838, 0.0985], ["O", "9b", 0.1659, 0.4862, 0.6001]]}}, "values": {"formation_energy_eV_per_atom": -2.225, "energy_above_hull_meV_per_atom": 70, "band_gap_eV": 0.63, "gap_is_direct": true, "least_direct_gap_eV": 0.63, "density_g_per_cm3": 3.66, "volume_Å3_per_atom": 12.15, "magnetic_order": "ferrimagnetic", "kind_of_order_is_decided_in_this_method": false, "net_moment_μB_per_formula_unit": 5.0, "formation_energy_with_spin_orbit_eV_per_atom": -2.225, "band_gap_with_spin_orbit_eV": 0.64, "dimensions_of_bonding": 3, "is_polar": true, "nearest_neighbours_Å": {"P–O": 1.48, "Mn–O": 1.85, "Sn–O": 1.99, "Fe–O": 2.04}, "neighbours": {"Mn1 and Mn3": "6 O at 1.87 to 2.26 Å [MnO₆ octahedron, uneven bonds, angles 78 to 101°]", "Mn2": "6 O at 1.85 to 1.96 Å [MnO₆ octahedron, angles 79 to 98°]", "Fe1": "6 O at 2.06 to 2.30 Å", "Fe2": "6 O at 2.04 to 2.25 Å", "Sn": "6 O at 1.99 to 2.11 Å [SnO₆ octahedron, angles 77 to 100°]", "P1, P2, P3, P4, P5 and P6": "4 O at 1.48 to 1.57 Å", "O1, O4, O5, O8, O9, O13, O17, O21 and O24": "1 P at 1.48 to 1.54 Å and 1 Mn at 1.85 to 2.02 Å (P–O–Mn 148 to 157°)", "O2, O3, O6, O7, O10, O11 and O18": "1 P at 1.54 to 1.57 Å, 1 Mn at 1.91 to 1.98 Å and 1 Fe at 2.16 to 2.30 Å", "O12, O16 and O20": "1 P at 1.53 Å and 1 Sn at 1.99 to 2.01 Å (P–O–Sn 145 to 154°)", "O14, O19 and O23": "1 P at 1.56 to 1.57 Å, 1 Sn at 2.05 to 2.11 Å and 1 Fe at 2.19 to 2.25 Å", "O15 and O22": "1 P at 1.52 to 1.53 Å, 1 Fe at 2.04 to 2.06 Å and 1 Mn at 2.25 to 2.26 Å"}, "shortest_distances_of_other_pairs_Å": {"Mn–Fe": 2.89, "Fe–Sn": 3.05}, "lowest_mixture_of_other_formulas": [{"formula": "MnPO4", "space_group": "P2_1/c", "share_of_atoms": 0.333, "formation_energy_eV_per_atom": -2.34, "structure_is_by_analogy": true}, {"formula": "FePO4", "space_group": "P-1", "share_of_atoms": 0.333, "formation_energy_eV_per_atom": -2.197, "structure_is_from": "the Materials Project"}, {"formula": "Mn2P2O7", "space_group": "C2/m", "share_of_atoms": 0.153, "formation_energy_eV_per_atom": -2.459}, {"formula": "SnP2O7", "space_group": "P-1", "share_of_atoms": 0.139, "formation_energy_eV_per_atom": -2.341, "structure_is_from": "the Materials Project"}, {"formula": "SnO2", "space_group": "P4_2/mnm", "share_of_atoms": 0.042, "formation_energy_eV_per_atom": -1.968, "structure_is_from": "the Materials Project"}], "energy_above_that_mixture_meV_per_atom": 70}, "notes_on_the_results": {"notes": ["The crystal's relaxation began in space group R3 with 36 atoms in the primitive cell, and didn't keep that symmetry.", "Through its 6 O, each Mn shares a face with 1 Fe, and corners with 6 P. Through its 6 O, Fe1 shares faces with 2 Mn, and corners with 6 P. Through its 6 O, Fe2 shares faces with 1 Mn and 1 Sn, and corners with 6 P. Through its 6 O, Sn shares a face with 1 Fe, and corners with 6 P. Through its 4 O, each P shares corners with 3 Mn, 2 Fe and 1 Sn.", "The FePO₄ in the mixture lies 17 meV per atom below a measured form, which is in space group P3_121 (COD 1518115).", "No other structure of this formula was found to lie lower.", "The magnetic order is undecided, since the lowest states are too close to rank with confidence.", "Occupations of the d shells' natural orbitals, out of 1 for each spin, with U = 2.5 eV on Fe and 1.7 eV on Mn: Mn1, majority 0.99 × 3, 0.98, 0.40 and minority 0.22, 0.14, 0.09, 0.07, 0.06; Mn2, majority 0.99 × 3, 0.45 × 2 and minority 0.30, 0.29, 0.15 × 2, 0.12; Mn3, majority 0.99 × 3, 0.98, 0.40 and minority 0.22, 0.14, 0.09, 0.07, 0.06; Fe1, majority 1.00 × 2, 0.99 × 3 and minority 0.98, 0.10, 0.06, 0.03, 0.02. Other sites are left out.", "The electrons with a U may settle in several states, and this is the lowest that a search found in this cell. The orbitals with a U have less symmetry than the starting structure, and the atoms were free to follow.", "The band gap is direct, at the zone-boundary point k = (0, 0.5, 0). Both edges of the gap belong to the minority spin. Here k is in the reciprocal axes of the conventional cell."]}, "run_times": {"relaxation_and_ground_state": ["The learned potential PET-OMat, first guess at the structure, which DFT may not use (36 atoms): 10 s on 4 vCPUs (AMD EPYC).", "r²SCAN+U single point, 5 runs (36 atoms, 3×3×3 k-mesh, spin-polarised): 32 s to 13 min each on 16 vCPUs (AMD EPYC), summing to 37 min.", "r²SCAN+U search for the lowest filling of the orbitals, 3 runs (36 atoms, spin-polarised, light settings): from 6.6 min (8 k-points) to 23 min (9 k-points) on 4 vCPUs (AMD EPYC), summing to 40 min.", "r²SCAN+U single point, 63 runs (spin-polarised): from 23 s (36 atoms, 3×3×3 k-mesh, light settings) to 5.1 min (72 atoms, 60 k-points) on 16 vCPUs (AMD EPYC), summing to 65 min.", "r²SCAN+U relaxation, 2 runs (36 atoms, spin-polarised): 4.5 min (48 k-points, 13 steps) and 14 min (98 k-points, 18 steps) on 16 vCPUs (AMD EPYC).", "r²SCAN+U single point with band energies, 4 runs (36 atoms, spin-polarised): from 42 s (3×3×3 k-mesh, bands at 16 k-points) to 4.7 min (120 k-points, bands at 231 k-points) on 16 vCPUs (AMD EPYC), summing to 10 min.", "r²SCAN+U+SOC single point with band energies (36 atoms, 3×3×3 k-mesh, bands at 16 k-points): 2.3 min on 16 vCPUs (AMD EPYC).", "Together these used 38 vCPU-hours."]}}